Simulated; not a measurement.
{"formula": "LaYRhPt", "space_group": "Amm2", "property": "electric field gradients and quadrupole couplings", "method": {"name": "r²SCAN", "program": "dft", "known_error": "These runs use's own PAW data, which differ from the ground state's."}, "notes": ["The gradients are for atoms at rest. Vzz is the tensor's principal value of largest size. A coupling is the size of eQVzz/h, for the isotope's tabulated quadrupole moment Q (Stone, IAEA, INDC(NDS)-0833, 2021).", "Spin–orbit coupling is left out, which can move the gradients at and beside Pt. In our tests it moved some heavy elements' by next to nothing, and Bi's in Bi₂Se₃ by over half.", "We haven't compared a gradient at Pt with measurement, so the known error doesn't cover it."], "caution": "Some of these results are doubtful; see the notes after them.", "structure": {"cell": {"a": 4.452, "b": 3.897, "c": 10.596}, "sites": [["La", "2a", 0, 0, 0], ["Y", "2b", 0.5, 0, 0.2829], ["Rh", "2a", 0, 0, 0.7446], ["Pt", "2b", 0.5, 0, 0.5662]], "relaxed_in": "r²SCAN", "starting_structure": "a calculated one from the Alexandria database"}, "values": {"sites": {"La": {"Vzz_1e21_V_per_m2": 8.41, "asymmetry": 0.32, "isotope": "139La", "quadrupole_coupling_size_MHz": 41.9, "highest_NQR_line_MHz": 8.89}, "Y": {"Vzz_1e21_V_per_m2": -1.53, "asymmetry": 0.72}, "Rh": {"Vzz_1e21_V_per_m2": -6.94, "asymmetry": 0.65}, "Pt": {"Vzz_1e21_V_per_m2": 22.4, "asymmetry": 0.55, "Vzz_axis": "along b"}}}, "ground_state": {"method": "r²SCAN", "program": "dft", "energy_above_hull_meV_per_atom": 34, "magnetic_order": "none"}, "notes_on_the_results": {"notes": ["By Löwdin's projections in the DFT code, Pt's d orbitals hold 9.04 electrons, and dxy + dx²−y² − (dxz + dyz)/2 − dz² is −0.02, with z along the axis of Vzz. These counts move charge from anions to cations, so they compare only between sites with like neighbours, and to about 0.03 electron. A positive imbalance makes Vzz more positive, but uneven p orbitals, which aren't counted, often outweigh it.", "The gradient at Pt is what is left of large parts that cancel.", "At La, Y and Rh, a coarser mesh of k-points may change the gradient by up to a quarter, or by 0.04 × 10²¹ V/m² where it is small."]}, "run_times": {"this_property": ["r²SCAN single point with electric field gradients (4 atoms, 11,172 k-points): 88 s on 16 vCPUs (Intel Xeon).", "r²SCAN single point with electric field gradients on a coarser k-mesh as a check (4 atoms, 4,374 k-points): 1.9 min on 4 vCPUs (Intel Xeon).", "r²SCAN single point (4 atoms, 2,352 k-points): 64 s on 4 vCPUs (AMD EPYC).", "Together these used 35 vCPU-minutes."]}}